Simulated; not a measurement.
{"material": "amorphous Ge₁₈Se₈₂", "nominal_atomic_percent": {"Ge": 18.0, "Se": 82.0}, "how_its_cells_were_made": "A learned potential (a NEP) cooled 6 melts of about 100 atoms (starting temperature 1200 K) at 0.7 K/ps, under 0.3 GPa, and another, PET-MAD, annealed them. VASP, in r²SCAN+rVV10 without spin, then relaxed each glass's atoms and volume at 0 K. The melts were cooled under a load, which was chosen to bring six trial glasses near their measured densities. So fast a quench leaves more disorder than a real glass has, and the composition may really crystallise or unmix.", "cell": "Number 5 of 6. One cell's values scatter about the glass's.", "atoms_in_the_cell": {"Ge": 18, "Se": 82}, "structure": {"method": "A learned potential's quench, last relaxed in r²SCAN+rVV10 by our DFT code.", "cubic_cell_side_angstrom": 14.475, "positions_angstrom": {"Ge": [[0.6, 2.73, 3.88], [0.5, 9.35, 12.01], [5.77, 4.4, 8.72], [11.46, 6.65, 2.64], [14.39, 7.59, 9.01], [5.38, 9.96, 0.89], [2.07, 3.08, 0.64], [5.41, 4.54, 1.43], [13.75, 9.11, 3.99], [11.33, 14.17, 13.83], [6.47, 7.74, 7.45], [1.75, 9.09, 6.32], [10.13, 12.7, 10.88], [9.7, 12.4, 7.38], [12.05, 7.46, 11.37], [6.79, 11.26, 11.86], [10.22, 6.87, 14.25], [1.64, 10.66, 0.5]], "Se": [[9.05, 11.47, 12.61], [6.75, 1.98, 4.17], [5.99, 5.02, 12.2], [13.08, 0.65, 0.65], [7.87, 3.93, 11.4], [12.9, 2.01, 4.57], [11.92, 4.01, 5.39], [4.9, 5.97, 7.19], [8.1, 0.07, 4.0], [12.94, 10.23, 5.94], [6.69, 6.52, 0.96], [2.94, 5.58, 3.96], [0.5, 11.04, 6.78], [11.08, 13.43, 2.91], [5.87, 12.61, 3.41], [5.13, 4.77, 3.8], [0.2, 3.88, 1.85], [1.69, 8.97, 3.94], [10.66, 3.51, 7.29], [12.98, 13.54, 7.88], [7.15, 8.22, 9.69], [6.72, 10.61, 9.56], [3.44, 4.94, 0.16], [5.34, 13.16, 11.67], [4.72, 14.11, 13.73], [12.02, 7.64, 9.02], [6.91, 10.67, 2.65], [11.5, 2.82, 12.38], [10.72, 11.19, 9.14], [0.12, 11.83, 1.92], [8.25, 7.23, 5.93], [12.25, 13.2, 11.86], [0.77, 6.99, 6.93], [4.61, 7.79, 1.42], [10.12, 8.62, 2.88], [5.35, 1.89, 13.36], [1.19, 2.43, 13.0], [0.45, 0.32, 13.73], [8.0, 5.06, 9.32], [9.85, 8.83, 6.47], [10.13, 12.72, 0.85], [1.79, 7.63, 13.02], [4.58, 13.2, 8.17], [1.44, 11.38, 12.73], [11.1, 14.12, 6.54], [3.67, 11.56, 1.3], [10.16, 4.65, 2.79], [5.93, 9.44, 13.1], [2.03, 0.21, 10.36], [2.58, 12.66, 9.19], [12.85, 10.26, 2.09], [6.61, 2.53, 0.8], [3.89, 13.98, 6.03], [5.47, 9.56, 6.29], [9.38, 8.91, 0.64], [0.4, 2.04, 7.47], [13.4, 5.55, 11.92], [9.1, 10.92, 5.59], [7.84, 13.59, 8.24], [5.93, 2.22, 7.81], [9.78, 1.34, 13.01], [0.72, 5.83, 10.4], [11.97, 4.11, 9.14], [9.82, 7.0, 11.94], [2.38, 1.85, 8.77], [1.25, 8.33, 0.73], [13.06, 6.81, 4.33], [0.3, 14.29, 6.65], [9.15, 4.88, 0.58], [1.51, 0.61, 3.28], [4.41, 4.09, 10.67], [1.93, 4.01, 5.39], [3.27, 1.48, 1.97], [3.61, 9.64, 7.71], [0.8, 9.67, 9.7], [12.45, 6.65, 0.49], [7.49, 2.93, 6.18], [3.77, 12.16, 4.58], [10.13, 1.07, 3.23], [12.66, 9.43, 12.51], [8.98, 0.15, 10.03], [12.46, 2.12, 10.35]]}}, "density": {"method": "The volume that VASP's r²SCAN+rVV10 gave after the learned potential's quench.", "known_error": "It was about 4% under the measured density in 32 chalcogenide glasses and films.", "g_per_cm3": 4.26}, "thermal_conductivity": {"method": "Calculated by the harmonic theory of Allen and Feldman, in r²SCAN+rVV10 without spin, by our plane-wave PAW DFT code. That relaxed the cell's atoms again at its volume, to 0.003 eV/Å, and found its force constants by perturbation theory, at 300 eV and Γ. They were interpolated to 4×4×4 wavevectors, with the long-ranged forces of the Born charges. A mode's diffusivity sums its couplings to the others by the heat flux, and we gave that sum's delta function a Gaussian's standard deviation of 0.37 meV, which is four spacings of the lower half of the modes. The modes have Bose–Einstein statistics, and the structure is frozen at every temperature. Anharmonicity, the long free paths of sound waves, any electrons' heat and a film's interfaces are left out.", "known_error": "It usually reads low, and it failed its check on changes. For about 35 chalcogenide glasses and films at room temperature, it gave a median of about 0.75 of the measured value, and 0.6 to 1.15 for eight in ten. Most bulk selenides read about 0.7, as did Ge₂Sb₂Te₅, the best-measured film, while one laboratory's films and two Te-rich glasses mostly read high. It followed the changes among bulk Ge–Ga–Se glasses, but among like tellurides it did worse than assuming none. Other temperatures are unchecked, and many such glasses soften or crystallise below 600 K.", "at_300_k_w_per_m_k": 0.143, "along_x_y_and_z_at_300_k_w_per_m_k": [0.138, 0.128, 0.163], "by_temperature_w_per_m_k": {"100 K": 0.13, "150 K": 0.137, "200 K": 0.14, "250 K": 0.142, "300 K": 0.143, "400 K": 0.144, "500 K": 0.144, "600 K": 0.145}}, "dielectric_response": {"method": "Perturbation theory in r²SCAN+rVV10 by our DFT code, on one shifted k-point, with the ions' part from the harmonic modes at Γ. One soft mode can dominate that part in a cell.", "known_error": "These weren't checked against measurements, and defect levels in a quenched cell's gap can inflate them. In 99 chalcogenide cells the electronic constant was a median 6% above that of a method in VASP, and the static one 9%.", "electronic_dielectric_constant": 6.98, "static_dielectric_constant": 8.75, "mean_born_charges_e": {"Ge": 2.4, "Se": -0.53}}, "run_times": ["r²SCAN+rVV10 relaxation, perturbation theory with a field and Allen–Feldman sums in our DFT code (100 atoms): 1,204 s on 16 vCPUs (AMD EPYC)."]}